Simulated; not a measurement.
{"formula": "Ti4SiN2", "space_group": "Cmcm", "property": "relaxed structure and formation energy", "method": {"name": "r²SCAN", "program": "dft", "known_error": "On compounds other than oxides and halides in our tests, it missed measured formation enthalpies by 0.06 eV per atom and volumes by 1.6% on average. Its competing phases and elements may have used any of our builds. Put on one zero, their energies agreed within 0.13 meV per atom in nine of ten, but about one magnetic run in fifty ended in another state."}, "notes": ["A learned potential took the relaxation's first steps, and DFT finished it. No distortion of lower symmetry was looked for, except any that an order of spins or orbitals brings, so the crystal may be unstable against one.", "The hull is built from a list of measured and predicted phases of these elements, in the same method. Most of those were relaxed by a learned potential and then loosely by DFT, which in a few left the potential's cell as it was.", "In our tests the cohesive energies of 22 transition metals missed by 0.4 eV per atom on average, and a compound carries its elements' errors in proportion.", "The states at the Fermi level are averaged over about 0.1 eV.", "A label such as Ti1 counts that element's sites, in the structure's order.", "The formation energy is relative to ω-Ti (lower in r²SCAN than its usual form), diamond Si and N₂ molecules.", "Our list of phases has no other structure of this formula, so none was compared."], "structure": {"cell": {"a": 3.149, "b": 10.136, "c": 10.596}, "sites": [["Ti", "4a", 0, 0, 0], ["Ti", "4c", 0, 0.4185, 0.25], ["Ti", "8f", 0, 0.2629, 0.6061], ["Si", "4c", 0, 0.1081, 0.25], ["N", "8f", 0, 0.3652, 0.0615]], "relaxed_in": "r²SCAN", "before_relaxation": {"source": "a calculated one from the Alexandria database", "space_group": "Cmcm", "cell": {"a": 3.162, "b": 10.158, "c": 10.665}, "sites": [["Ti", "4a", 0, 0, 0], ["Ti", "4c", 0, 0.4184, 0.25], ["Ti", "8f", 0, 0.262, 0.6053], ["Si", "4c", 0, 0.11, 0.25], ["N", "8f", 0, 0.3657, 0.0616]]}}, "values": {"formation_energy_eV_per_atom": -1.432, "energy_above_hull_meV_per_atom": 49, "cohesive_energy_eV_per_atom": 6.14, "band_gap_eV": 0.0, "states_at_fermi_level_per_eV_per_atom": 0.51, "unenhanced_sommerfeld_coefficient_mJ_per_K2_per_mol_of_atoms": 1.2, "density_g_per_cm3": 4.86, "volume_Å3_per_atom": 12.08, "magnetic_order": "none", "dimensions_of_bonding": 3, "is_polar": false, "nearest_neighbours_Å": {"Ti–N": 2.06, "Ti–Si": 2.48}, "neighbours": {"Ti1": "4 N at 2.18 Å, 2 Si at 2.87 Å and 12 Ti at 2.89 to 3.19 Å", "Ti2": "2 N at 2.07 Å (150° apart), 2 Si at 2.48 Å and 10 Ti (4 at 2.86, 2 at 3.15 and 4 at 3.19 Å) [1 more Si at 3.15 Å]", "Ti3": "3 N (1 at 2.06 and 2 at 2.09 Å), 2 Si at 2.55 Å and 10 Ti at 2.76 to 3.15 Å", "Si": "8 Ti (2 at 2.48, 4 at 2.55 and 2 at 2.87 Å)", "N": "6 Ti at 2.06 to 2.18 Å [NTi₆ octahedron, angles 83 to 97°]"}, "shortest_distances_of_other_pairs_Å": {"Si–Si": 3.15}, "lowest_mixture_of_other_formulas": [{"formula": "Ti3SiN", "space_group": "Cmcm", "share_of_atoms": 0.446, "formation_energy_eV_per_atom": -1.291, "structure_is_from": "Alexandria"}, {"formula": "Ti6N5", "space_group": "C2/m", "share_of_atoms": 0.393, "formation_energy_eV_per_atom": -1.854, "structure_is_from": "Alexandria"}, {"formula": "Ti5Si3N", "space_group": "P6_3/mcm", "share_of_atoms": 0.161, "formation_energy_eV_per_atom": -1.096, "structure_is_by_analogy": true}], "energy_above_that_mixture_meV_per_atom": 49}, "notes_on_the_results": {"notes": ["Through its 4 N, Ti1 shares edges with 4 Ti, and corners with 12 Ti (Ti–N–Ti 93 to 175°). Through its 2 N, Ti2 shares corners with 10 Ti (Ti–N–Ti 87 to 165°). Through its 3 N, Ti3 shares edges with 3 Ti, and corners with 9 Ti (Ti–N–Ti 87 to 175°). That count leaves out Si.", "The relaxed crystal is itself among the listed phases, one from Alexandria.", "No lower state came from starting with parallel spins."]}, "run_times": {"relaxation_and_ground_state": ["The learned potential PET-MAD, first guess at the structure, which DFT may not use (14 atoms): 17 s on 4 vCPUs (AMD EPYC).", "r²SCAN single point, 5 runs (14 atoms): from 10 s (192 k-points, light settings) to 25 s (192 k-points, spin-polarised, light settings) on 4 vCPUs, summing to 92 s.", "r²SCAN relaxation (14 atoms, 240 k-points, 6 steps): 90 s on 4 vCPUs (AMD EPYC 7R43).", "r²SCAN single point with band energies (14 atoms, 324 k-points, bands at 240 k-points): 65 s on 4 vCPUs (Intel Xeon Platinum 8488C).", "Together these used 18 vCPU-minutes."]}}